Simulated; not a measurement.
{"formula": "Sc3ZrCu4", "space_group": "P4/mmm", "property": "orbital make-up of the electronic states", "method": {"name": "r²SCAN, with Löwdin's projections of the states", "program": "our DFT code", "known_error": "In our tests on 61 crystals, our DFT code and VASP agreed within 0.05 eV on a centre and 1 point on a share nine times in ten, but another choice of orbitals often changes a share by 10 to 60% of itself, and typically moves a centre by 0.1 eV, or by 0.3 for an early metal's d and 0.7 for a metal's p."}, "notes": ["Our DFT code projects the states on free atoms' orbitals, made orthogonal by Löwdin's method, and our own script averages over energy, so counts and shares are approximate.", "A shell's centre is the mean energy of the middle 80% of its filled states, over all its element's atoms, and its marks are the means around their 10% and 90% points. Its count includes its share of the bonds, so a formally empty shell has one too.", "Energies are from the Fermi level, and states are counted down to −12 eV, or −17 for Sc 3d and Zr 4d. A shell may have gaps between its marks, so its centre is a mean and needn't be a level. Weight in a distant band can pull a mark far out, and the centre too.", "Densities of states are of both spins, and are converged to about 5%, except beside narrow peaks and in dips. Those at the Fermi level are averaged over about 0.1 eV, so beside a steep edge they take in its tail.", "The rest of the states lies in shells that aren't named, such as most elements' outer s, or in no orbital, as between the atoms. Most metals' empty p shells aren't projected on, so their neighbours' counts and shares take in part of that weight.", "The d shell of Sc is wide enough to take in part of the neighbours' states, so its weight in the filled states and at the Fermi level can be too high.", "The remaining notes are on the crystal's structure and ground state.", "r²SCAN can give a metal moments that are too large, or that the real one lacks, and can choose the wrong order."], "caution": "The crystal's structure or ground state is in some doubt; see the notes after the results.", "values": {"filled_shells": {"Sc 3d": {"electrons_per_atom": 1.9, "centre_eV": -1.94, "lower_mark_eV": -4.2, "upper_mark_eV": -0.3}, "Zr 4d": {"electrons_per_atom": 3.3, "centre_eV": -1.96, "lower_mark_eV": -4.3, "upper_mark_eV": -0.3}, "Cu 3d": {"electrons_per_atom": 9.7, "centre_eV": -3.38, "lower_mark_eV": -3.9, "upper_mark_eV": -2.7}}, "states_at_the_fermi_level_per_eV_per_atom": 0.63, "mean_states_per_eV_per_atom_in_ranges_from_the_fermi_level": {"−1.5 to 0 eV": 0.64, "−0.3 to 0 eV": 0.66, "0 to 0.3 eV": 0.76, "0 to 1.5 eV": 0.85}, "shares_at_the_fermi_level_percent": {"Sc 3d": 44, "Zr 4d": 21, "Cu 3d": 8, "the rest": 27}, "states_at_the_fermi_level_per_eV_per_atom_of_its_element": {"Sc 3d": 0.74, "Zr 4d": 1.04, "Cu 3d": 0.1}}, "structure": {"cell": {"a": 3.235, "c": 13.03}, "sites": [["Sc", "1a", 0, 0, 0], ["Sc", "2g", 0, 0, 0.2481], ["Zr", "1b", 0, 0, 0.5], ["Cu", "2h", 0.5, 0.5, 0.1237], ["Cu", "2h", 0.5, 0.5, 0.3717]], "relaxed_in": "r²SCAN", "starting_structure": "a calculated one from the Alexandria database"}, "ground_state": {"method": "r²SCAN", "program": "our DFT code", "energy_above_hull_meV_per_atom": 17, "magnetic_order": "ferromagnetic", "kind_of_order_is_decided_in_this_method": false}, "notes_on_the_results": {"notes": ["Within 1.5 eV of the Fermi level the density of states, per eV and atom and averaged over about 0.1 eV, is highest (1.63) at +0.65 eV. It stays above half of that from +0.18 to +0.78 eV. Within 1.5 eV of the Fermi level it is lowest (0.21) at +0.95 eV.", "The remaining notes are on the crystal's structure and ground state.", "The magnetic order is undecided, since the lowest states are too close to rank with confidence."]}, "run_times": {"this_property": ["Our DFT code, r²SCAN single point with density of states, 2 runs (8 atoms, 2,000-point k-mesh for the density of states, spin-polarised): 25 s (363 k-points) and 51 s (1,156 k-points) on 16 vCPUs (AMD EPYC)."]}}